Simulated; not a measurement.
{"formula": "ZnGeP2", "space_group": "I-42d", "property": "relaxed structure and ground state", "method": {"name": "rVV10", "program": "VASP 6.6.1", "in_general": "The crystal is relaxed with density functional theory in VASP, a plane-wave PAW code, using rVV10, a nonlocal van der Waals functional, with spin. DFT starts from a learned potential's guess (PET-MAD or PET-OMat) where that lies near the starting structure, and from the starting structure too where the guess goes far. A few collinear magnetic orders are tried wherever a moment survives, and the relaxation keeps the starting symmetry unless such an order lowers it. All this is at 0 K, for perfectly ordered crystals, without zero-point energy, spin–orbit coupling or a Hubbard U. VASP gives the energies, forces and stresses, and our own optimiser moves the atoms and the cell, with the stress corrected for the finite cutoff."}, "structure": {"cell": {"a": 5.525, "c": 10.902}, "sites": [["Zn", "4a", 0, 0, 0], ["Ge", "4b", 0, 0, 0.5], ["P", "8d", 0.2523, 0.25, 0.125]], "relaxed_in": "rVV10", "starting_structure": "a measured one from the Crystallography Open Database", "before_relaxation": {"space_group": "I-42d", "cell": {"a": 5.46, "c": 10.76}, "sites": [["Zn", "4a", 0, 0, 0], ["Ge", "4b", 0, 0, 0.5], ["P", "8d", 0.264, 0.25, 0.125]]}}, "values": {"volume_Å3_per_atom": 20.8, "density_g_per_cm3": 3.99, "formation_energy_eV_per_atom": -0.23, "band_gap_eV": 0.93, "least_direct_gap_eV": 0.93, "magnetic_order": "none"}, "measured": ["Measured at an unlisted temperature: a = 5.460 Å and c = 10.760 Å (Pfister, Acta Crystallographica 11, 221, 1958; COD 2310649). The relaxed volume is 3.8% larger. In the measured cell, the relaxed fractional coordinates put every atom within 0.07 Å of its measured place."], "notes_on_the_results": {"notes": ["Relaxed ZnGeP₂: space group I-42d, 8 atoms in the primitive cell, 20.80 Å³ per atom, 3.99 g/cm³", "Neighbours: Zn has 4 P at 2.39 Å [ZnP₄ tetrahedron]. Ge has 4 P at 2.37 Å [GeP₄ tetrahedron]. P has 2 Ge at 2.37 Å and 2 Zn at 2.39 Å. The shortest Zn–Zn distance is 3.88 Å, Zn–Ge 3.88 Å and Ge–Ge 3.88 Å.", "Formation energy: −0.230 eV per atom, from hcp Zn (space group P6_3/mmc), Ge (space group Fd-3m) and black P (space group Cmce; measured enthalpies start from red P or else from white P, which lies higher).", "Magnetism: no moments survive from a start with parallel spins.", "Band gap (rVV10): 0.93 eV, direct, at Γ."]}, "run_times": {"this_calculation": ["VASP, rVV10 single point, 3 runs (8 atoms): from 28 s (32 k-points, spin-polarised, light settings) to 61 s (128 k-points) on 16 vCPUs, summing to 2.2 min.", "The learned potential PET-OMat, finite-difference Hessian to precondition DFT's relaxation (8 atoms): 10 s on 4 vCPUs (AMD EPYC).", "VASP, rVV10 relaxation (8 atoms, 75 k-points, 3 steps): 59 s on 16 vCPUs (AMD EPYC).", "VASP, rVV10 single point with band energies (8 atoms, 147 k-points, bands at 93 k-points): 85 s on 16 vCPUs (AMD EPYC).", "Together these used 74 vCPU-minutes."]}}